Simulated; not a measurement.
{"series": "Loss of OH from M(NMe2)(OH)2 as a radical, in the gas", "what_changes": "the central atom, M", "about": "These values are gathered from the members' own records, and the series may have further members that aren't given here. A pair of members is compared in the methods that have both. The methods disagree on it if two put it in opposite orders, each by more than any stated margin, and it's otherwise too close to tell if one is within that margin. Signs are counted likewise. A percentage is null where the mean size is within the margin. Agreement between methods doesn't show that they're right.", "quantities": [{"quantity": "the reaction's enthalpy at 298 K, in kJ/mol", "methods_and_checks": ["Single points, in Gaussian bases, on PBE0-D3(BJ) structures, with shared vibrational and spin–orbit terms. CCSD(T) is in a triple-zeta basis, with MP2's correction to quadruple zeta. A member may never have been made. The check that follows covers only the members that are marked as within it. On 36 measured main-group bond enthalpies (nearly all to H, halogens or alkyls, and none of them to Ga or In), ωB97M-V is off by a mean of 10 kJ/mol (3.1%), and passes the marks that were set beforehand."], "members": [{"member": "B(NMe2)(OH)2", "ωB97M-V": 602.4, "PBE0-D3(BJ)": 578.7, "r²SCAN-D4": 571.0, "ωB97M(2)": 598.5, "CCSD(T)": 595.5}, {"member": "Al(NMe2)(OH)2", "ωB97M-V": 543.7, "PBE0-D3(BJ)": 512.0, "r²SCAN-D4": 514.6, "ωB97M(2)": 535.3, "CCSD(T)": 538.0}, {"member": "Ga(NMe2)(OH)2", "ωB97M-V": 426.8, "PBE0-D3(BJ)": 413.8, "r²SCAN-D4": 410.8, "ωB97M(2)": 432.7, "CCSD(T)": 435.9}, {"member": "In(NMe2)(OH)2", "note": "The DFT code warned of In(NMe2)(OH) in CCSD(T) (large singles), so that method's value is less sure.", "ωB97M-V": 355.0, "PBE0-D3(BJ)": 330.7, "r²SCAN-D4": 320.9, "ωB97M(2)": 359.5, "CCSD(T)": 354.2}], "agreement": {"margin": 4.0, "all methods": {"on_each_member's_sign": {"agree": 4, "disagree": 0}, "on_each_pair's_order": {"agree": 6, "disagree": 0}}, "PBE0-D3(BJ) against ωB97M-V": {"on_each_member's_sign": {"agree": 4, "disagree": 0}, "on_each_pair's_order": {"agree": 6, "disagree": 0}, "mean_difference": -23.2, "mean_absolute_difference_as_percent_of_the_mean_size": 4.8, "mean_absolute_difference_in_changes_between_members_as_percent_of_their_mean_size": 6.6}, "r²SCAN-D4 against ωB97M-V": {"on_each_member's_sign": {"agree": 4, "disagree": 0}, "on_each_pair's_order": {"agree": 6, "disagree": 0}, "mean_difference": -27.7, "mean_absolute_difference_as_percent_of_the_mean_size": 5.7, "mean_absolute_difference_in_changes_between_members_as_percent_of_their_mean_size": 6.6}, "ωB97M(2) against ωB97M-V": {"on_each_member's_sign": {"agree": 4, "disagree": 0}, "on_each_pair's_order": {"agree": 6, "disagree": 0}, "mean_difference": -0.475, "mean_absolute_difference_as_percent_of_the_mean_size": 1.2, "mean_absolute_difference_in_changes_between_members_as_percent_of_their_mean_size": 6.0}, "CCSD(T) against ωB97M-V": {"on_each_member's_sign": {"agree": 4, "disagree": 0}, "on_each_pair's_order": {"agree": 6, "disagree": 0}, "mean_difference": -1.08, "mean_absolute_difference_as_percent_of_the_mean_size": 1.2, "mean_absolute_difference_in_changes_between_members_as_percent_of_their_mean_size": 6.2}}}, {"quantity": "the length of the bond that breaks, in Å", "methods_and_checks": ["Relaxed in PBE0-D3(BJ), in the DFT code. On 33 measured gas-phase bond lengths, PBE0-D3(BJ) is off by a mean of 0.009 Å (0.5%), and passes the marks that were set beforehand."], "members": [{"member": "B(NMe2)(OH)2", "PBE0-D3(BJ)": 1.38}, {"member": "Al(NMe2)(OH)2", "PBE0-D3(BJ)": 1.695}, {"member": "Ga(NMe2)(OH)2", "PBE0-D3(BJ)": 1.777}, {"member": "In(NMe2)(OH)2", "PBE0-D3(BJ)": 1.986}]}]}